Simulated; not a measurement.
{"formula": "CaZn6Si2", "space_group": "P4/mmm", "property": "electric field gradients and quadrupole couplings", "method": {"name": "r²SCAN", "program": "dft", "known_error": "In our tests on 74 crystals, 83 quadrupole couplings of various elements lay typically 10% from the measured ones, and within 25% four times in five, though small ones can be far off."}, "notes": ["The gradients are for atoms at rest. Vzz is the tensor's principal value of largest size. A coupling is the size of eQVzz/h, for the isotope's tabulated quadrupole moment Q (Stone, IAEA, INDC(NDS)-0833, 2021). A site's number counts its element's sites in the structure's order."], "caution": "Some of these results are doubtful; see the notes after them.", "values": {"sites": {"Ca": {"Vzz_1e21_V_per_m2": 1.09, "asymmetry": 0.0, "isotope": "43Ca", "quadrupole_coupling_size_MHz": 1.08, "highest_NQR_line_MHz": 0.231}, "Zn1": {"Vzz_1e21_V_per_m2": -1.92, "asymmetry": 0.0, "Vzz_axis": "along c", "isotope": "67Zn", "quadrupole_coupling_size_MHz": 5.65, "highest_NQR_line_MHz": 1.7}, "Zn2": {"Vzz_1e21_V_per_m2": 0.55, "asymmetry": 0.0, "Vzz_axis": "along c", "isotope": "67Zn", "quadrupole_coupling_size_MHz": 1.62, "highest_NQR_line_MHz": 0.487}, "Zn3": {"Vzz_1e21_V_per_m2": 2.85, "asymmetry": 0.31, "Vzz_axis": "at right angles to c", "isotope": "67Zn", "quadrupole_coupling_size_MHz": 8.4, "highest_NQR_line_MHz": 2.47}, "Si": {"Vzz_1e21_V_per_m2": 2.58, "asymmetry": 0.0}}}, "structure": {"cell": {"a": 4.033, "c": 8.986}, "sites": [["Ca", "1a", 0, 0, 0], ["Zn", "1b", 0, 0, 0.5], ["Zn", "1d", 0.5, 0.5, 0.5], ["Zn", "4i", 0, 0.5, 0.2987], ["Si", "2h", 0.5, 0.5, 0.1342]], "relaxed_in": "r²SCAN", "starting_structure": "a calculated one from the Alexandria database"}, "ground_state": {"method": "r²SCAN", "program": "dft", "energy_above_hull_meV_per_atom": 91, "magnetic_order": "none"}, "notes_on_the_results": {"notes": ["At Zn1, a coarser mesh of k-points changes the gradient by 9%.", "At Ca and Si, a coarser mesh of k-points may change the gradient by up to a quarter, or by 0.04 × 10²¹ V/m² where it is small."]}, "run_times": {"this_property": ["r²SCAN single point with electric field gradients (9 atoms, 2,700 k-points): 17 s on 16 vCPUs (AMD EPYC).", "r²SCAN single point with electric field gradients (9 atoms, 1,210 k-points): 26 s on 4 vCPUs (AMD EPYC).", "Together these used 6.3 vCPU-minutes."]}}